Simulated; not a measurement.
{"formula": "KMnF3", "space_group": "Pm-3m", "property": "relaxed structure and ground state", "method": {"name": "HSEsol", "program": "dft", "in_general": "The crystal is relaxed with density functional theory in a plane-wave PAW code, using HSEsol, a hybrid of PBEsol with a quarter of exact exchange at short range, with spin. DFT starts from a learned potential's guess (PET-MAD or PET-OMat) where that lies near the starting structure, and from the starting structure too where the guess goes far. A few collinear magnetic orders are tried wherever a moment survives, and the relaxation keeps the starting symmetry unless such an order lowers it. All this is at 0 K, for perfectly ordered crystals, without zero-point energy, spin–orbit coupling, a Hubbard U or long-range dispersion forces. Here r²SCAN relaxes each crystal first and searches its magnetic orders. HSEsol then relaxes it again on a coarser k-mesh, and its energy is corrected to the usual mesh by the change that r²SCAN shows between the two. In HSE06, where we tested it, that leaves an error of about 2 meV per atom in an insulator, and up to 20 in a metal. Where both functionals give a crystal no moments and a gap of over 0.15 eV, and r²SCAN shows that the coarser mesh displaces its structure, that is corrected in the same way.", "caveats": ["HSEsol keeps HSE06's screening length, which HSE06's authors chose partly by its agreement with 13 solids' measured band gaps, and this crystal may have been among them."]}, "structure": {"cell": {"a": 4.154}, "sites": [["K", "1a", 0, 0, 0], ["Mn", "1b", 0.5, 0.5, 0.5], ["F", "3c", 0, 0.5, 0.5]], "relaxed_in": "HSEsol", "starting_structure": "a measured one from the Crystallography Open Database", "before_relaxation": {"space_group": "Pm-3m", "cell": {"a": 4.189}, "sites": [["K", "1a", 0, 0, 0], ["Mn", "1b", 0.5, 0.5, 0.5], ["F", "3c", 0, 0.5, 0.5]]}}, "values": {"volume_Å3_per_atom": 14.34, "density_g_per_cm3": 3.5, "formation_energy_eV_per_atom": -2.957, "band_gap_eV": 4.93, "least_direct_gap_eV": 5.03, "magnetic_order": "antiferromagnetic", "net_spin_moment_μB_per_formula_unit": 0.0, "largest_atomic_spin_moment_μB": 4.2}, "measured": ["Measured at 298 K: a = 4.189 Å (Ivanov et al., Acta Crystallographica B, 2004; COD 2102562). The relaxed volume is 2.5% smaller."], "notes_on_the_results": {"notes": ["Relaxed KMnF₃: space group Pm-3m, 5 atoms in the primitive cell, 14.34 Å³ per atom, 3.50 g/cm³", "Neighbours: K has 12 F at 2.94 Å [KF₁₂ cuboctahedron]. Mn has 6 F at 2.08 Å [MnF₆ octahedron]. F has 2 Mn at 2.08 Å (180° apart) and 4 K at 2.94 Å. The shortest K–Mn distance is 3.60 Å.", "Formation energy: −2.957 eV per atom, from bcc K (space group Im-3m), antiferromagnetic δ-Mn (space group Im-3m, not its usual form) and F₂ molecules.", "Magnetism: antiferromagnetic, with no net moment. Spins are opposed in all of the Mn–Mn pairs at 4.15 Å and in none at 5.87 Å. The spins form alternating (111) layers, 2.4 Å apart. The pairs that F bridges at over 140° are Mn–F–Mn at 4.15 Å (180°), all opposed. The moments within atomic spheres, whose radii are about 0.4 of each atom's shortest bond and so grow with it, are Mn ±4.20 μB. r²SCAN searched the magnetic orders from four collinear starts, and its best with opposed spins was then relaxed in HSEsol, as were parallel spins. In HSEsol it lies 40 meV per Mn below them. In r²SCAN itself, the best order with opposed spins lies 52 meV per Mn below parallel spins.", "r²SCAN had relaxed the crystal to 14.67 Å³ per atom.", "Band gap (HSEsol): 4.93 eV, indirect. The least direct gap is 5.03 eV. That is in the zone of the magnetic cell, which is twice as large as the crystal's primitive cell and folds its bands. On this structure r²SCAN's gap is 3.30 eV, and its least direct gap is 3.42 eV."]}, "run_times": {"this_calculation": ["r²SCAN single point, 13 runs (spin-polarised): from 3 s (5 atoms, 54 k-points) to 20 s (10 atoms, 64 k-points, light settings) on 4 vCPUs, summing to 1.9 min.", "r²SCAN relaxation (5 atoms, 128 k-points, spin-polarised, 5 steps): 6 s on 4 vCPUs (AMD EPYC).", "HSEsol single point, 5 runs (spin-polarised): from 8 s (5 atoms, 54 k-points) to 36 s (10 atoms, 3×3×3 k-mesh) on 16 vCPUs, summing to 1.7 min.", "PBEsol+U single point, 2 runs (spin-polarised): 4 s (10 atoms, 16 k-points) and 4 s (5 atoms, 32 k-points) on 4 vCPUs (AMD EPYC).", "HSEsol relaxation, 2 runs (spin-polarised, 4 steps): 17 s (5 atoms, 54 k-points) and 3.5 min (10 atoms, 3×3×3 k-mesh) on 16 vCPUs.", "r²SCAN single point with band energies, 2 runs (10 atoms, 7×7×7 k-mesh, spin-polarised): 6 s (bands at 12 k-points) and 8 s (bands at 33 k-points) on 4 vCPUs (AMD EPYC).", "Together these used 96 vCPU-minutes."]}}